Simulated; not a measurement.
{"formula": "K2NaZnF6", "space_group": "Fm-3m", "property": "relaxed structure and formation energy", "method": {"name": "r²SCAN", "program": "dft", "known_error": "On oxides and halides in our tests, it missed measured formation enthalpies by 0.07 eV per atom and volumes by 1% on average. Its competing phases and elements may have used any of our builds. Put on one zero, their energies agreed within 0.13 meV per atom in nine of ten, but about one magnetic run in fifty ended in another state."}, "notes": ["A learned potential took the relaxation's first steps, and DFT finished it. No distortion of lower symmetry was looked for, except any that an order of spins or orbitals brings, so the crystal may be unstable against one.", "The hull is built from a list of measured and predicted phases of these elements, in the same method. Most of those were relaxed by a learned potential and then loosely by DFT, which in a few left the potential's cell as it was.", "The states at the Fermi level are averaged over about 0.1 eV.", "The formation energy is relative to bcc K, bcc Na, hcp Zn and F₂ molecules.", "Our list of phases has no other structure of this formula, so none was compared.", "Without a U, r²SCAN can turn an insulating oxide or halide with moments into a metal.", "r²SCAN can give a metal moments that are too large, or that the real one lacks, and can choose the wrong order."], "caution": "Some of these results are doubtful; see the notes after them.", "structure": {"cell": {"a": 8.25}, "sites": [["K", "8c", 0.25, 0.25, 0.25], ["Na", "4a", 0, 0, 0], ["Zn", "4b", 0.5, 0.5, 0.5], ["F", "24e", 0.2662, 0, 0]], "relaxed_in": "r²SCAN", "before_relaxation": {"source": "a calculated one from the Alexandria database", "space_group": "Fm-3m", "cell": {"a": 8.445}, "sites": [["K", "8c", 0.25, 0.25, 0.25], ["Na", "4a", 0, 0, 0], ["Zn", "4b", 0.5, 0.5, 0.5], ["F", "24e", 0.2661, 0, 0]]}}, "values": {"formation_energy_eV_per_atom": -2.65, "energy_above_hull_meV_per_atom": 0, "cohesive_energy_eV_per_atom": 3.6, "band_gap_eV": 0.0, "states_at_fermi_level_per_eV_per_atom": 0.61, "unenhanced_sommerfeld_coefficient_mJ_per_K2_per_mol_of_atoms": 1.45, "density_g_per_cm3": 3.32, "volume_Å3_per_atom": 14.04, "magnetic_order": "ferromagnetic", "kind_of_order_is_decided_in_this_method": true, "net_moment_μB_per_formula_unit": 1.0, "dimensions_of_bonding": 3, "is_polar": false, "nearest_neighbours_Å": {"Zn–F": 1.93, "Na–F": 2.2, "K–F": 2.92}, "neighbours": {"K": "12 F at 2.92 Å [KF₁₂ cuboctahedron]", "Na": "6 F at 2.20 Å [NaF₆ octahedron]", "Zn": "6 F at 1.93 Å [ZnF₆ octahedron]", "F": "1 Zn at 1.93 Å, 1 Na at 2.20 Å and 4 K at 2.92 Å"}, "shortest_distances_of_other_pairs_Å": {"K–Na": 3.57, "K–Zn": 3.57}, "lowest_mixture_of_other_formulas": [{"formula": "K4NaZn3F12", "space_group": "Im-3m", "share_of_atoms": 0.667, "formation_energy_eV_per_atom": -2.757, "structure_is_from": "Alexandria"}, {"formula": "KF2", "space_group": "I4/mmm", "share_of_atoms": 0.2, "formation_energy_eV_per_atom": -2.048, "structure_is_from": "our own calculations"}, {"formula": "NaF", "space_group": "Fm-3m", "share_of_atoms": 0.133, "formation_energy_eV_per_atom": -2.951, "structure_is_from": "the Materials Project"}], "energy_above_that_mixture_meV_per_atom": -8}, "notes_on_the_results": {"notes": ["Through its 6 F, Na shares corners with 6 Zn. Through its 6 F, Zn shares corners with 6 Na. That count leaves out K.", "The relaxed crystal is itself among the listed phases, one from Alexandria.", "The Zn ions lie on a symmetry axis and, by a rough count from the net moment, may have their d level partly filled. Uniform strains that split it led to no clearly lower state, but no run started from a Jahn–Teller distortion that alternates from ion to ion. So r²SCAN could have missed a gap that needs such a distortion, or an order of the orbitals or charges."]}, "run_times": {"relaxation_and_ground_state": ["The learned potential PET-MAD, first guess at the structure, which DFT may not use (10 atoms): 9 s on 4 vCPUs (Intel Xeon).", "r²SCAN single point, 12 runs: from 3 s (10 atoms, 6×6×6 k-mesh, light settings) to 20 s (10 atoms, 1,024 k-points, spin-polarised) on 4 vCPUs, summing to 73 s.", "r²SCAN single point, 4 runs (spin-polarised): from 3 s (20 atoms, 108 k-points, light settings) to 43 s (40 atoms, 256 k-points) on 16 vCPUs, summing to 83 s.", "r²SCAN relaxation, 2 runs (spin-polarised): 3 s (10 atoms, 7×7×7 k-mesh, 5 steps) and 21 s (20 atoms, 512 k-points, 4 steps) on 16 vCPUs.", "r²SCAN single point with band energies (10 atoms, 1,024 k-points, bands at 68 k-points, spin-polarised): 5 s on 16 vCPUs (AMD EPYC).", "r²SCAN single point with band energies (10 atoms, 1,024 k-points, bands at 2 k-points, spin-polarised): 22 s on 4 vCPUs (Intel Xeon).", "Together these used 37 vCPU-minutes."]}}